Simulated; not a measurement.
{"formula": "K4Nb2OS10", "space_group": "Pca2_1", "property": "electric field gradients and quadrupole couplings", "method": {"name": "r²SCAN+rVV10", "program": "dft", "known_error": "In our tests on 74 crystals, 83 quadrupole couplings of various elements lay typically 10% from the measured ones, and within 25% four times in five, though small ones can be far off."}, "notes": ["The gradients are for atoms at rest. Vzz is the tensor's principal value of largest size. A coupling is the size of eQVzz/h, for the isotope's tabulated quadrupole moment Q (Stone, IAEA, INDC(NDS)-0833, 2021). A site's number counts its element's sites in the structure's order.", "The remaining notes are on the crystal's structure and ground state.", "The gap in r²SCAN+rVV10 is typically 20 to 30% too narrow, by our tests."], "caution": "Some of these results are doubtful; see the notes after them.", "structure": {"cell": {"a": 12.583, "b": 7.475, "c": 17.723}, "sites": [["K", "4a", 0.0576, 0.2099, 0], ["K", "4a", 0.1004, 0.1393, 0.3], ["K", "4a", 0.2387, 0.6588, 0.365], ["K", "4a", 0.2384, 0.8156, 0.1372], ["Nb", "4a", 0.0374, 0.2589, 0.7314], ["Nb", "4a", 0.1041, 0.2168, 0.5393], ["O", "4a", 0.0858, 0.7705, 0.2767], ["S", "4a", 0.0058, 0.0269, 0.6323], ["S", "4a", 0.0108, 0.5297, 0.1287], ["S", "4a", 0.0465, 0.4158, 0.4338], ["S", "4a", 0.0649, 0.5851, 0.7208], ["S", "4a", 0.0697, 0.7517, 0.9779], ["S", "4a", 0.1486, 0.0203, 0.7893], ["S", "4a", 0.1602, 0.2676, 0.8417], ["S", "4a", 0.1794, 0.9907, 0.474], ["S", "4a", 0.2342, 0.2522, 0.6451], ["S", "4a", 0.2454, 0.4341, 0.5573]], "relaxed_in": "r²SCAN+rVV10", "starting_structure": "a calculated one from the Materials Project"}, "values": {"sites": {"K1": {"Vzz_1e21_V_per_m2": -1.59, "asymmetry": 0.47, "isotope": "39K", "quadrupole_coupling_size_MHz": 2.32, "highest_NQR_line_MHz": 1.2}, "K2": {"Vzz_1e21_V_per_m2": 1.48, "asymmetry": 0.5, "isotope": "39K", "quadrupole_coupling_size_MHz": 2.15, "highest_NQR_line_MHz": 1.12}, "K3": {"Vzz_1e21_V_per_m2": 1.95, "asymmetry": 0.84, "isotope": "39K", "quadrupole_coupling_size_MHz": 2.85, "highest_NQR_line_MHz": 1.58}, "K4": {"Vzz_1e21_V_per_m2": 0.94, "asymmetry": 0.87, "isotope": "39K", "quadrupole_coupling_size_MHz": 1.37, "highest_NQR_line_MHz": 0.764}, "Nb1": {"Vzz_1e21_V_per_m2": 3.96, "asymmetry": 0.93, "Vzz_axis": "at 26° to its shortest bond (to O)", "isotope": "93Nb", "quadrupole_coupling_size_MHz": 30.7, "highest_NQR_line_MHz": 4.73}, "Nb2": {"Vzz_1e21_V_per_m2": 7.5, "asymmetry": 0.65, "Vzz_axis": "towards a neighbouring S", "isotope": "93Nb", "quadrupole_coupling_size_MHz": 58.0, "highest_NQR_line_MHz": 9.33}, "O": {"Vzz_1e21_V_per_m2": -2.91, "asymmetry": 0.42, "isotope": "17O", "quadrupole_coupling_size_MHz": 1.8, "highest_NQR_line_MHz": 0.523}, "S1": {"Vzz_1e21_V_per_m2": -8.96, "asymmetry": 0.16, "isotope": "33S", "quadrupole_coupling_size_MHz": 15.0, "highest_NQR_line_MHz": 7.55}, "S2": {"Vzz_1e21_V_per_m2": 23.5, "asymmetry": 0.42, "isotope": "33S", "quadrupole_coupling_size_MHz": 39.4, "highest_NQR_line_MHz": 20.3}, "S3": {"Vzz_1e21_V_per_m2": 23.5, "asymmetry": 0.7, "isotope": "33S", "quadrupole_coupling_size_MHz": 39.4, "highest_NQR_line_MHz": 21.2}, "S4": {"Vzz_1e21_V_per_m2": 22.6, "asymmetry": 0.63, "isotope": "33S", "quadrupole_coupling_size_MHz": 38.0, "highest_NQR_line_MHz": 20.2}, "S5": {"Vzz_1e21_V_per_m2": 24.5, "asymmetry": 0.47, "isotope": "33S", "quadrupole_coupling_size_MHz": 41.1, "highest_NQR_line_MHz": 21.3}, "S6": {"Vzz_1e21_V_per_m2": 24.2, "asymmetry": 0.49, "isotope": "33S", "quadrupole_coupling_size_MHz": 40.6, "highest_NQR_line_MHz": 21.1}, "S7": {"Vzz_1e21_V_per_m2": 24.3, "asymmetry": 0.65, "isotope": "33S", "quadrupole_coupling_size_MHz": 40.8, "highest_NQR_line_MHz": 21.8}, "S8": {"Vzz_1e21_V_per_m2": -2.34, "asymmetry": 0.98, "isotope": "33S", "quadrupole_coupling_size_MHz": 3.93, "highest_NQR_line_MHz": 2.25}, "S9": {"Vzz_1e21_V_per_m2": 22.6, "asymmetry": 0.48, "isotope": "33S", "quadrupole_coupling_size_MHz": 38.0, "highest_NQR_line_MHz": 19.7}, "S10": {"Vzz_1e21_V_per_m2": 23.1, "asymmetry": 0.59, "isotope": "33S", "quadrupole_coupling_size_MHz": 38.8, "highest_NQR_line_MHz": 20.5}}}, "ground_state": {"method": "r²SCAN+rVV10", "program": "dft", "energy_above_hull_meV_per_atom": 6, "magnetic_order": "none"}, "notes_on_the_results": {"notes": ["By Löwdin's projections, Nb1's d orbitals hold 3.69 electrons, and dxy + dx²−y² − (dxz + dyz)/2 − dz² is +0.21, with z along the axis of Vzz; Nb2's d orbitals hold 3.88 electrons, and dxy + dx²−y² − (dxz + dyz)/2 − dz² is +0.18, with z along the axis of Vzz. These counts move charge from anions to cations, so they compare only between sites with like neighbours, and to about 0.03 electron. A positive imbalance makes Vzz more positive, but uneven p orbitals, which aren't counted, often outweigh it.", "Where the asymmetry is near 1, Vzz's sign and axis say little."]}, "run_times": {"this_property": ["r²SCAN+rVV10 single point with electric field gradients (68 atoms, 45 k-points): 2.6 min on 16 vCPUs (Intel Xeon).", "r²SCAN+rVV10 single point (68 atoms, 45 k-points): 4.7 min on 16 vCPUs (Intel Xeon).", "Together these used 1.9 vCPU-hours."]}}